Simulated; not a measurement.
{"formula": "Na2Nb2(P2O7)3", "space_group": "P6_3/m", "property": "Bader charges", "method": {"name": "r²SCAN, with Bader's analysis of the density", "program": "our DFT code", "known_error": "In our tests on over 100 crystals, our DFT code's and VASP's mean charges of an element differed by 0.01 e in the median, and by about 0.3 e at most, in perchlorates, where our DFT code's match a calculation with all the electrons."}, "notes": ["Sites are numbered by element in the order of the structure's list, and are given only where an element's atoms differ by 0.05 e or more.", "A Bader charge is not an oxidation state: in a salt it's usually smaller, and in an alloy it also counts how the atoms share the space.", "Our own script averages the atoms' charges, and gives any maximum of the density on a bond between two like atoms of a non-metal or metalloid to those atoms.", "The remaining notes are on the crystal's structure and ground state.", "In a wide-gap oxide of Ti, V, Nb, Ta, Mo or W, the gap in r²SCAN is typically 0 to 15% below the measured edge of absorption, by our tests."], "structure": {"cell": {"a": 9.098, "c": 12.652}, "sites": [["Na", "2a", 0, 0, 0.25], ["Na", "2b", 0, 0, 0], ["Nb", "4f", "1/3", "2/3", 0.0264], ["P", "12i", 0.0223, 0.36, 0.6346], ["O", "6h", 0.4432, 0.3786, 0.25], ["O", "12i", 0.0419, 0.2096, 0.6265], ["O", "12i", 0.1433, 0.5104, 0.5647], ["O", "12i", 0.1612, 0.6771, 0.1134]], "relaxed_in": "r²SCAN", "starting_structure": "a calculated one from the Materials Project"}, "values": {"mean_charges_e": {"Na": 0.9, "Nb": 3.04, "P": 3.89, "O": -1.49}, "charges_of_unlike_sites_e": {"O1": -1.59, "O2": -1.54, "O3": -1.44, "O4": -1.42}, "mean_basin_volumes_Å3": {"Na": 8.3, "Nb": 8.8, "P": 2.9, "O": 17.2}}, "ground_state": {"method": "r²SCAN", "program": "our DFT code", "energy_above_hull_meV_per_atom": 0, "magnetic_order": "none"}, "notes_on_the_results": {"notes": ["The basins leave out 9% of the cell, where the density is under 0.001 electrons per bohr³."]}, "run_times": {"this_property": ["Our DFT code, r²SCAN single point with Bader charges (62 atoms, 48 k-points): 36 s on 16 vCPUs (AMD EPYC)."]}}